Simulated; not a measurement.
{"formula": "MnSnWO6", "space_group": "P-31c", "property": "relaxed structure and formation energy", "method": {"name": "r²SCAN+U (U = 1.7 eV on Mn and 3 eV on W)", "program": "dft", "known_error": "On oxides and halides with a U in our tests, it missed measured formation enthalpies by 0.03 eV per atom and volumes by 1% on average. Its competing phases and elements may have used one too. Put on one zero, their energies agreed within 0.13 meV per atom in nine of ten, but about one magnetic run in fifty ended in another state."}, "notes": ["A learned potential took the relaxation's first steps, and DFT finished it. No distortion of lower symmetry was looked for, except any that an order of spins or orbitals brings, so the crystal may be unstable against one.", "The values with spin–orbit coupling rest on a further run, with no atom moved and the spins started along c. All the others leave it out.", "The hull is built from a list of measured and predicted phases of these elements, in the same method. Most of those were relaxed by a learned potential and then loosely by DFT, which in a few left the potential's cell as it was.", "The energies of the metals with a U, and of O₂, F₂ and Cl₂, each have a shift that is fitted to measured formation enthalpies.", "Our list of phases has no other structure of this formula, so none was compared.", "The formation energy isn't corrected for spin–orbit coupling.", "In our tests on oxides of divalent Mn or Ni, the gap in r²SCAN with a U was mostly too narrow, by up to 1.8 eV.", "r²SCAN+U can choose the wrong magnetic order, or give one to a crystal that really has none."], "structure": {"cell": {"a": 5.237, "c": 9.179}, "sites": [["Mn", "2b", 0, 0, 0], ["Sn", "2c", "1/3", "2/3", 0.25], ["W", "2d", "2/3", "1/3", 0.25], ["O", "12i", 0.0192, 0.367, 0.6341]], "relaxed_in": "r²SCAN+U (U = 1.7 eV on Mn and 3 eV on W)", "before_relaxation": {"source": "a calculated one from the Alexandria database", "space_group": "P-31c", "cell": {"a": 5.314, "c": 9.378}, "sites": [["Mn", "2b", 0, 0, 0], ["Sn", "2c", "1/3", "2/3", 0.25], ["W", "2d", "2/3", "1/3", 0.25], ["O", "12i", 0.0186, 0.3661, 0.6344]]}}, "values": {"formation_energy_eV_per_atom": -2.004, "energy_above_hull_meV_per_atom": 155, "band_gap_eV": 2.07, "gap_is_direct": false, "least_direct_gap_eV": 2.22, "density_g_per_cm3": 6.91, "volume_Å3_per_atom": 12.11, "magnetic_order": "antiferromagnetic", "kind_of_order_is_decided_in_this_method": true, "net_moment_μB_per_formula_unit": 0.0, "band_gap_with_spin_orbit_eV": 2.04, "dimensions_of_bonding": 3, "is_polar": false, "nearest_neighbours_Å": {"W–O": 1.93, "Sn–O": 2.06, "Mn–O": 2.24}, "neighbours": {"Mn": "6 O at 2.24 Å [MnO₆ octahedron]", "Sn": "6 O at 2.06 Å [SnO₆ octahedron, angles 78 to 96°]", "W": "6 O at 1.93 Å [WO₆ octahedron, angles 85 to 92°]", "O": "1 W at 1.93 Å, 1 Sn at 2.06 Å and 1 Mn at 2.24 Å"}, "shortest_distances_of_other_pairs_Å": {"Sn–W": 3.02, "Mn–Sn": 3.8, "Mn–W": 3.8}, "lowest_mixture_of_other_formulas": [{"formula": "MnWO4", "space_group": "P2/c", "share_of_atoms": 0.667, "formation_energy_eV_per_atom": -2.255, "structure_is_from": "the Materials Project"}, {"formula": "SnO2", "space_group": "P4_2/mnm", "share_of_atoms": 0.333, "formation_energy_eV_per_atom": -1.968, "structure_is_from": "the Materials Project"}], "energy_above_that_mixture_meV_per_atom": 155}, "notes_on_the_results": {"notes": ["Through its 6 O, Mn shares corners with 6 Sn and 6 W. Through its 6 O, Sn shares edges with 3 W, and corners with 6 Mn. Through its 6 O, W shares edges with 3 Sn, and corners with 6 Mn.", "The formation energy is relative to Mn's fitted energy, grey Sn, W's fitted energy and O₂'s fitted energy.", "Occupations of the d shells' natural orbitals, out of 1 for each spin, with U = 1.7 eV on Mn and 3 eV on W: Mn, majority 1.00 × 3, 0.98 × 2 and minority 0.07 × 2, 0.02 × 3; W, 0.40 × 2, 0.32 × 3 in both spins.", "The band gap is indirect, from L to Γ. The least direct gap lies at L."]}, "run_times": {"relaxation_and_ground_state": ["The learned potential PET-OMat, first guess at the structure, which DFT may not use (18 atoms): 10 s on 4 vCPUs (AMD EPYC).", "r²SCAN+U single point, 5 runs (18 atoms, spin-polarised): from 10 s (48 k-points, light settings) to 18 s (100 k-points, light settings) on 4 vCPUs (AMD EPYC), summing to 67 s.", "r²SCAN+U single point, 7 runs (spin-polarised): from 12 s (18 atoms, 196 k-points) to 55 s (72 atoms, 24 k-points, light settings) on 16 vCPUs (AMD EPYC), summing to 2.6 min.", "r²SCAN+U relaxation (18 atoms, 48 k-points, spin-polarised, 7 steps): 12 s on 16 vCPUs (AMD EPYC).", "r²SCAN+U single point with band energies, 2 runs (18 atoms, 196 k-points, spin-polarised): 16 s (bands at 36 k-points) and 20 s (bands at 74 k-points) on 16 vCPUs (AMD EPYC).", "r²SCAN+U single point with band energies (18 atoms, 48 k-points, bands at 10 k-points, spin-polarised): 18 s on 4 vCPUs (AMD EPYC).", "r²SCAN+U+SOC single point with band energies (18 atoms, 48 k-points, bands at 10 k-points): 30 s on 16 vCPUs (AMD EPYC).", "Together these used 70 vCPU-minutes."]}}